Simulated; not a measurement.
{"formula": "Ca3Pd7P2", "space_group": "Cmmm", "property": "orbital make-up of the electronic states", "method": {"name": "r²SCAN, with Löwdin's projections of the states", "program": "our DFT code", "known_error": "In our tests on 61 crystals, our DFT code and VASP agreed within 0.05 eV on a centre and 1 point on a share nine times in ten, but another choice of orbitals often changes a share by 10 to 60% of itself, and typically moves a centre by 0.1 eV, or by 0.3 for an early metal's d and 0.7 for a metal's p."}, "notes": ["Our DFT code projects the states on free atoms' orbitals, made orthogonal by Löwdin's method, and our own script averages over energy, so counts and shares are approximate.", "A shell's centre is the mean energy of the middle 80% of its filled states, over all its element's atoms, and its marks are the means around their 10% and 90% points. Its count includes its share of the bonds, so a formally empty shell has one too.", "Energies are from the Fermi level, and states are counted down to −12 eV, or −17 for P 3p. A shell may have gaps between its marks, so its centre is a mean and needn't be a level. Weight in a distant band can pull a mark far out, and the centre too.", "Densities of states are of both spins, and are converged to about 5%, except beside narrow peaks and in dips. Those at the Fermi level are averaged over about 0.1 eV, so beside a steep edge they take in its tail.", "The rest of the states lies in shells that aren't named, such as most elements' outer s, or in no orbital, as between the atoms. Most metals' empty p shells aren't projected on, so their neighbours' counts and shares take in part of that weight.", "The empty d shell of Ca is projected on for the shares, and not for the counts.", "The d shell of Ca is wide enough to take in part of the neighbours' states, so its weight at the Fermi level can be too high."], "values": {"filled_shells": {"Pd 4d": {"electrons_per_atom": 9.4, "centre_eV": -3.19, "lower_mark_eV": -5.0, "upper_mark_eV": -1.8}, "P 3p": {"electrons_per_atom": 3.8, "centre_eV": -4.56, "lower_mark_eV": -6.3, "upper_mark_eV": -0.7}}, "states_at_the_fermi_level_per_eV_per_atom": 0.52, "mean_states_per_eV_per_atom_in_ranges_from_the_fermi_level": {"−1.5 to 0 eV": 0.4, "−0.3 to 0 eV": 0.49, "0 to 0.3 eV": 0.42, "0 to 1.5 eV": 0.33}, "shares_at_the_fermi_level_percent": {"Pd 4d": 38, "P 3p": 23, "Ca 3d": 13, "the rest": 27}, "states_at_the_fermi_level_per_eV_per_atom_of_its_element": {"Ca 3d": 0.27, "Pd 4d": 0.34, "P 3p": 0.72}}, "structure": {"cell": {"a": 4.105, "b": 25.729, "c": 4.075}, "sites": [["Ca", "2a", 0, 0, 0], ["Ca", "4i", 0, 0.18, 0], ["Pd", "2c", 0.5, 0, 0.5], ["Pd", "4i", 0, 0.4173, 0], ["Pd", "4j", 0, 0.0826, 0.5], ["Pd", "4j", 0, 0.2825, 0.5], ["P", "4j", 0, 0.3717, 0.5]], "relaxed_in": "r²SCAN", "starting_structure": "a calculated one from the Alexandria database"}, "ground_state": {"method": "r²SCAN", "program": "our DFT code", "energy_above_hull_meV_per_atom": 50, "magnetic_order": "none"}, "notes_on_the_results": {"notes": ["Within 1.5 eV of the Fermi level the density of states, per eV and atom and averaged over about 0.1 eV, is highest (0.82) at the lower end of that range. Within 1.5 eV of the Fermi level it is lowest (0.25) at +1.15 eV."]}, "run_times": {"this_property": ["Our DFT code, r²SCAN single point with density of states, 2 runs (12 atoms, 9×9×9 k-mesh, 16×16×16 k-mesh for the density of states): 76 to 82 s each on 16 vCPUs (AMD EPYC).", "Of these, the runs added for the analysis of the shells (methods run: r²SCAN) used 22 vCPU-minutes.", "Of these, the runs added for the analysis of the Fermi level (methods run: r²SCAN) used 20 vCPU-minutes.", "A calculation may also rest on runs that weren't added for it."]}}